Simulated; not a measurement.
{"formula": "BaY4Si5O17", "space_group": "P2_1/m", "property": "refractive index and optical absorption", "method": {"name": "r²SCAN by independent particles, moved to HSE06's gap, without excitons, local fields, phonons or spin–orbit coupling", "program": "dft", "known_error": "In our tests on 54 crystals with direct gaps over 1.2 eV, it missed the refractive index measured below the gap by 3% on average, while Abbe numbers were about a quarter too high, and absorption near the edge was often only half the measured."}, "notes": ["The onsets share the error of HSE06's gap. In our tests on 19 crystals other than halides to which it gave over 6 eV, HSE06 missed the measured gap, mostly an edge of absorption, by 0.65 eV on average, and was usually too narrow.", "The remaining notes are on the crystal's structure and ground state.", "The gap in r²SCAN is typically 20 to 30% too narrow, by our tests."], "structure": {"cell": {"a": 5.542, "b": 19.794, "c": 6.881, "beta": 106.65}, "sites": [["Ba", "2e", 0.2433, 0.25, 0.3107], ["Y", "4f", 0.3011, 0.0389, 0.6182], ["Y", "4f", 0.3523, 0.6584, 0.0185], ["Si", "2e", 0.0644, 0.25, 0.7807], ["Si", "4f", 0.1968, 0.0608, 0.0956], ["Si", "4f", 0.2284, 0.6358, 0.4927], ["O", "2a", 0, 0, 0], ["O", "2e", 0.3559, 0.25, 0.9186], ["O", "2e", 0.8665, 0.25, 0.9142], ["O", "4f", 0.0184, 0.1837, 0.6304], ["O", "4f", 0.0437, 0.1284, 0.1151], ["O", "4f", 0.1031, 0.5635, 0.5188], ["O", "4f", 0.3624, 0.6735, 0.703], ["O", "4f", 0.3696, 0.0732, 0.9412], ["O", "4f", 0.3741, 0.0342, 0.3131], ["O", "4f", 0.4194, 0.6295, 0.3516]], "relaxed_in": "r²SCAN", "starting_structure": "a calculated one from the Materials Project"}, "values": {"refractive_index_at_long_wavelengths": 1.71, "electronic_permittivity": 2.92, "refractive_index_at_589_nm": 1.73, "refractive_index_at_589_nm_by_polarisation": {"along b": 1.71, "along c": 1.73, "perpendicular to the bc plane": 1.74}, "birefringence_at_long_wavelengths": 0.027, "birefringence_at_589_nm": 0.028, "abbe_number": 64, "onset_of_direct_absorption_at_1_per_μm_eV": 7.23, "onset_above_band_gap_eV": 0.58, "onset_of_direct_absorption_at_10_per_μm_eV": 7.74, "direct_absorption_at_589_nm_per_μm": 0, "efficiency_of_an_ideal_solar_cell_0.5_μm_thick_by_direct_absorption_percent": 0.0}, "ground_state": {"method": "r²SCAN", "program": "dft", "energy_above_hull_meV_per_atom": 0, "magnetic_order": "none"}, "notes_on_the_results": {"notes": ["Every transition is moved up by 1.07 eV, which makes the least direct gap 6.67 eV, as in HSE06. The band gap in HSE06 is 6.64 eV, and without phonons nothing is absorbed between the two.", "The transition across r²SCAN's least direct gap, at Γ, is weak: its Kane energy 2|p|²/m is 0.11 eV, as a mean over polarisations. The first transition at that point whose mean Kane energy is 1 eV or more lies 0.98 eV higher.", "Direct absorption that is under 1 per μm, but can still matter in a thick piece, begins at the least direct gap of 6.67 eV.", "Some polarisation reaches 1 per μm at 7.10 eV, and at 7.37 eV all of them do, a spread of 0.27 eV. The first polarisation lies at 35° from c and the last at 48° from a, 86° apart.", "Up to 14 eV, the mean ε₂, smoothed, has a peak of 3.9 at 11.8 eV."]}, "run_times": {"this_property": ["HSE06 single point with band energies (54 atoms, 10 k-points, bands at 6 k-points): 55 s on 32 vCPUs (AMD EPYC).", "r²SCAN single point with independent-particle optics, 2 runs (54 atoms, 24 k-points): 37 s (1 k-point for the optics, 158 empty bands) and 15 min (217 empty bands) on 16 vCPUs (AMD EPYC).", "Together these used 4.8 vCPU-hours."]}}